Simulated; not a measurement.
{"material": "amorphous Al₇₆Si₂₄ oxynitride with 23% N", "family": "amorphous high-κ oxides", "design": {"base": "Al", "second": "Si", "second_percent": 24, "third": null, "third_percent": 0, "fourth": null, "fourth_percent": 0, "nitrogen": 23}, "nominal_atomic_percent": {"Al": 30.98, "N": 13.62, "O": 45.61, "Si": 9.78}, "method": "The learned potential PET-MAD-S 1.6 cooled 6 melts of about 103 atoms (starting temperature 3500 to 4100 K) at 78 to 91 K/ps, with its pressure corrected to DFT's, to 45% of their starting temperature, and then to 300 K in a few ps. r²SCAN+rVV10 then relaxed each glass's atoms and volume at 0 K. Springs kept the hot anions from pairing. So fast a quench leaves more disorder than a real glass has, and the composition may really crystallise or unmix. VASP then calculated the cells in r²SCAN+rVV10 at one k-point, without spin. A cell counts as relaxed if no force is over 0.15 eV/Å. A learned potential proposes how the ions follow a strain or a field, and directions in which it slides are pinned. That can leave one cell's modulus a fifth too high. The moduli are Voigt's averages, an upper bound. Neighbours are counted within 1.32 times the cation's usual distance to its three nearest anions, and their means are over the cations. The mean bond length averages each kind of bond's median. The formation energy is from the elements' crystals and molecules, whose runs had their own cutoff and k-meshes, with no correction. The electrons' responses are plain r²SCAN's. The spectrum is of independent electrons on a finer mesh, with the empty bands raised by HSE06's shift. Tauc's line is fitted where α is 30,000 to 200,000 per cm, and no gap is given where it ends well below the cells' lowest transitions. The index is at 633 nm, from ε∞ in a finite field, with that spectrum's dispersion.", "check_against_measurements": {"summary": "Against measurements on dense films and bulk glasses of oxides and oxynitrides, this method's mean error, and its root-mean-square error in a change, were: density 1% low and 5% (45 cases); Young's modulus 18% low and 21% (29 cases); index 1% high and 3% (34 cases); dielectric constant κ 3% low and 37% (76 cases); Tauc gap 13% low and 23% (31 cases, and 1 with no value). Over amorphous materials of all sorts, they were 1% high and 2% for 50 bond lengths, and 1% high and 13% for 53 coordination numbers. No formation energy or thermal conductivity was compared.", "properties": {"density": {"bar": "met", "least_change_taken_as_resolved": "12%"}, "Young's modulus": {"bar": "missed, with an error in a change of 21% (23% among films), against a bar of 11% and 64% for predicting no change", "least_change_taken_as_resolved": "26%"}, "refractive index": {"bar": "missed, with an error in a change of 4.1% among films, against a bar of 3.5% and 19% for predicting no change", "least_change_taken_as_resolved": "7%"}, "dielectric constant κ": {"bar": "missed, with an error in a change of 37% (45% among films), against a bar of 15% and 90% for predicting no change", "least_change_taken_as_resolved": "57%"}, "Tauc gap": {"bar": "missed, with an error in a change of 23%, against a bar of 9% and 39% for predicting no change", "least_change_taken_as_resolved": "26%"}, "mean bond length": {"bar": "missed, with an error in a change of 2.7% among films, against a bar of 2% and 22% for predicting no change", "least_change_taken_as_resolved": "4%"}, "mean coordination number": {"bar": "missed, with an error in a change of 13% (15% among films), against a bar of 10% and 69% for predicting no change", "least_change_taken_as_resolved": "17%"}}}, "density_g_per_cm3": {"mean": 3.003, "standard_error": 0.026, "cells": 6}, "youngs_modulus_gpa": {"mean": 156.653, "standard_error": 5.068, "cells": 5}, "refractive_index": {"mean": 1.741, "standard_error": 0.009, "cells": 4}, "static_dielectric_constant": {"mean": 8.729, "standard_error": 0.221, "cells": 4}, "tauc_gap_ev": {"mean": 4.978, "standard_error": 0.022, "cells": 4}, "mean_coordination": {"mean": 4.317, "standard_error": 0.035, "cells": 6}, "mean_bond_length_angstrom": {"mean": 1.797, "standard_error": 0.003, "cells": 6}, "formation_energy_ev_per_atom": {"mean": -2.655, "standard_error": 0.006, "cells": 6}, "reuss_lower_bound_on_youngs_modulus_gpa": 146.012, "neighbours": {"Al": {"N": {"number": 1.099, "median_distance_angstrom": 1.885}, "O": {"number": 3.312, "median_distance_angstrom": 1.816}}, "N": {"Al": {"number": 2.512, "median_distance_angstrom": 1.885}, "Si": {"number": 0.952, "median_distance_angstrom": 1.703}}, "O": {"Al": {"number": 2.255, "median_distance_angstrom": 1.816}, "Si": {"number": 0.571, "median_distance_angstrom": 1.65}}, "Si": {"N": {"number": 1.333, "median_distance_angstrom": 1.703}, "O": {"number": 2.683, "median_distance_angstrom": 1.65}}}, "spectrum": {"note": "Near and below the gap it includes the defect states that so fast a quench leaves.", "photon_energy_ev": [4.0, 4.5, 5.0, 5.5, 6.0, 6.5, 7.0, 7.5, 8.0], "epsilon_2": [0.002, 0.016, 0.064, 0.152, 0.244, 0.42, 0.647, 0.968, 1.282]}, "notes_on_the_results": {"remarks": ["Cell 1 gave no elastic constants. They came out unstable, which this method's noise can cause.", "HSE06's highest filled and lowest empty levels at Γ, which may be a defect's, lie 4.41, 4.07, 4.15, 3.77 eV apart in the cells. It puts the six levels on each side of the gap 0.95 eV further apart, on average, than r²SCAN does.", "Tauc's line is fitted to the cells' mean r²SCAN spectrum of independent electrons, raised by that much, where α is 30,000 to 200,000 cm⁻¹. α first reaches 10,000 cm⁻¹ at 5.05 eV and 100,000 cm⁻¹ at 6.85 eV.", "The cells' own indices are 1.733, 1.739, 1.727, 1.766, and those cells' mean density is 2.991 g/cm³."]}, "run_times": ["melt and quench on the learned potential PET-MAD-S 1.6 (with VASP's single points, to correct its pressure), 6 runs (103 atoms): 3,864 to 8,175 s each on 4 vCPUs (AMD EPYC, Intel Xeon).", "r²SCAN+rVV10 relaxation in VASP, 6 runs (103 atoms): 171 to 315 s each on 16 vCPUs (AMD EPYC, Intel Xeon).", "r²SCAN response to a field in VASP, 4 runs (103 atoms): 469 to 997 s each on 16 vCPUs (AMD EPYC, Intel Xeon).", "r²SCAN+rVV10 force constants in VASP, 4 runs (103 atoms): 338 to 977 s each on 16 vCPUs (AMD EPYC, Intel Xeon).", "r²SCAN+rVV10 elastic constants in VASP, with no result: 786 s on 16 vCPUs (AMD EPYC).", "HSE06 levels in VASP, 4 runs (103 atoms): 137 to 350 s each on 16 vCPUs (AMD EPYC).", "r²SCAN optical spectrum in VASP, 4 runs (103 atoms): 425 to 549 s each on 16 vCPUs (AMD EPYC, Intel Xeon).", "r²SCAN+rVV10 elastic constants in VASP, 5 runs (103 atoms): 556 to 834 s each on 16 vCPUs (AMD EPYC, Intel Xeon)."]}